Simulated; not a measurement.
{"formula": "V6PdSi", "space_group": "Pm-3", "property": "Bader charges", "method": {"name": "r²SCAN, with Bader's analysis of the density", "program": "our DFT code", "known_error": "In our tests on over 100 crystals, our DFT code's and VASP's mean charges of an element differed by 0.01 e in the median, and by about 0.3 e at most, in perchlorates, where our DFT code's match a calculation with all the electrons."}, "notes": ["A Bader charge is not an oxidation state: in a salt it's usually smaller, and in an alloy it also counts how the atoms share the space.", "Our own script averages the atoms' charges, and gives any maximum of the density on a bond between two like atoms of a non-metal or metalloid to those atoms.", "Electrons between the atoms, as in an electride, count as an atom's unless the density has a maximum there."], "caution": "The crystal's structure or ground state is in some doubt; see the notes after the results.", "values": {"mean_charges_e": {"V": 0.55, "Pd": -1.85, "Si": -1.47}, "mean_basin_volumes_Å3": {"V": 11.4, "Pd": 19.6, "Si": 18.0}}, "structure": {"cell": {"a": 4.734}, "sites": [["V", "6f", 0.2546, 0, 0.5], ["Pd", "1a", 0, 0, 0], ["Si", "1b", 0.5, 0.5, 0.5]], "relaxed_in": "r²SCAN", "starting_structure": "a calculated one from the Open Quantum Materials Database"}, "ground_state": {"method": "r²SCAN", "program": "our DFT code", "energy_above_hull_meV_per_atom": 32, "magnetic_order": "ferromagnetic", "kind_of_order_is_decided_in_this_method": false}, "notes_on_the_results": {"notes": ["The remaining notes are on the crystal's structure and ground state.", "The magnetic order is undecided, since the lowest states are too close to rank with confidence. DFT often gives a metal weak moments that the real one lacks, so this one's may not be real."]}, "run_times": {"this_property": ["Our DFT code, r²SCAN single point with Bader charges (8 atoms, 864 k-points, spin-polarised): 45 s on 4 vCPUs (AMD EPYC)."]}}